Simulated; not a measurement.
{"formula": "TlPbI3", "space_group": "Cmcm", "property": "relaxed structure and ground state", "method": {"name": "rev-vdW-DF2", "program": "VASP 6.6.1", "in_general": "The crystal is relaxed with density functional theory in VASP, a plane-wave PAW code, using rev-vdW-DF2, a nonlocal van der Waals functional, with spin. DFT starts from a learned potential's guess (PET-MAD or PET-OMat) where that lies near the starting structure, and from the starting structure too where the guess goes far. A few collinear magnetic orders are tried wherever a moment survives, and the relaxation keeps the starting symmetry unless such an order lowers it. All this is at 0 K, for perfectly ordered crystals, without zero-point energy, spin–orbit coupling or a Hubbard U. VASP gives the energies, forces and stresses, and our own optimiser moves the atoms and the cell, with the stress corrected for the finite cutoff.", "caveats": ["Spin–orbit coupling, which is left out, may narrow this gap. In our tests on 186 insulators with lead, pooled over methods from PBE and r²SCAN to hybrids and G₀W₀, it took 0.3 eV off the gap in the median, and up to 1.4."]}, "values": {"volume_Å3_per_atom": 41.11, "density_g_per_cm3": 6.4, "formation_energy_eV_per_atom": -0.642, "band_gap_eV": 2.02, "least_direct_gap_eV": 2.02, "magnetic_order": "none"}, "structure": {"cell": {"a": 4.629, "b": 14.963, "c": 11.87}, "sites": [["Tl", "4c", 0, 0.2475, 0.25], ["Pb", "4a", 0, 0, 0], ["I", "4c", 0, 0.9197, 0.25], ["I", "8f", 0, 0.3551, 0.5571]], "relaxed_in": "rev-vdW-DF2", "starting_structure": "a measured one from the Crystallography Open Database", "before_relaxation": {"space_group": "Cmcm", "cell": {"a": 4.625, "b": 14.885, "c": 11.857}, "sites": [["Tl", "4c", 0, 0.2489, 0.25], ["Pb", "4a", 0, 0, 0], ["I", "4c", 0, 0.9224, 0.25], ["I", "8f", 0, 0.3564, 0.5565]]}}, "measured": ["Measured at an unlisted temperature: a = 4.625 Å, b = 14.885 Å and c = 11.857 Å (Zeitschrift für Naturforschung B 32, 975, 1977; COD 7221381). The relaxed volume is 0.7% larger. In the measured cell, the relaxed fractional coordinates put every atom within 0.04 Å of its measured place."], "notes_on_the_results": {"notes": ["Relaxed TlPbI₃: space group Cmcm, 10 atoms in the primitive cell, 41.11 Å³ per atom, 6.40 g/cm³", "Neighbours: Tl has 8 I (2 at 3.46, 4 at 3.60 and 2 at 3.99 Å). Pb has 6 I (2 at 3.20 and 4 at 3.24 Å) [PbI₆ octahedron, angles 87 to 93°]. I1 has 2 Pb at 3.20 Å and 2 Tl at 3.46 Å. I2 has 2 Pb at 3.24 Å (91° apart) and 3 Tl (2 at 3.60 and 1 at 3.99 Å).", "Formation energy: −0.642 eV per atom, from hcp Tl (space group P6_3/mmc), fcc Pb (space group Fm-3m) and solid I₂ (space group Cmce).", "Magnetism: no moments survive from a start with parallel spins.", "Band gap (rev-vdW-DF2): 2.02 eV, direct, at the zone-boundary point k = (0, 1, 0). Spin–orbit coupling, which is left out, may narrow this gap. In our tests on 186 insulators with lead, pooled over methods from PBE and r²SCAN to hybrids and G₀W₀, it took 0.3 eV off the gap in the median, and up to 1.4. Here k is in the reciprocal axes of the conventional cell."]}, "run_times": {"this_calculation": ["VASP, rev-vdW-DF2 single point (10 atoms, 12 k-points, spin-polarised, light settings): 1.8 min on 16 vCPUs (AMD EPYC).", "The learned potential PET-OMat, finite-difference Hessian to precondition DFT's relaxation, 2 runs (10 atoms): 8 to 9 s each on 4 vCPUs (Intel Xeon).", "VASP, rev-vdW-DF2 relaxation, 2 runs (10 atoms): 3.8 min (81 k-points, 3 steps) and 6.5 min (12 k-points, 5 steps) on 16 vCPUs.", "VASP, rev-vdW-DF2 single point with band energies (10 atoms, 24 k-points, bands at 55 k-points): 2.7 min on 16 vCPUs (Intel Xeon).", "Together these used 3.9 vCPU-hours."]}}